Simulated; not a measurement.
{"formula": "Sb8Se9S3", "space_group": "P-1", "property": "surface energy and band edges", "of": {"face": "(0 0 1)", "terminations": ["2 Se, with 2 Sb at 0.79 Å and Se at 0.97 Å beneath it as cut", "2 Se, with 2 Sb at 0.80 Å and 2 Se at 0.98 Å beneath it as cut"]}, "method": {"name": "r²SCAN+rVV10 on a slab, with HSE06 for the band edges that are marked so", "program": "dft", "known_error": "In our tests on ten faces, ionisation energies were on average 0.4 eV off in HSE06 and 0.8 in r²SCAN, and up to 1.1 and 1.7 too low (MgO), and seven faces' affinities 0.3 and 0.4 eV off on average, and up to 0.9 and 1.2; the surface energy is untested."}, "notes": ["Layers, chains or molecules can stay where the learned potential left them, with forces under the limit, so the outer atoms' moves are unsure.", "The cut breaks only long contacts, 5.5 Sb–Se (3.46 to 3.56 Å) per nm², for the two new faces together.", "The slab's two sides differ, so its energy and stress are their means, and any pair of numbers is in the order of the terminations.", "The slab is bare and stoichiometric. A learned potential (PET-OMat) chose its cut and starting positions, from which r²SCAN+rVV10 relaxed it, with its middle held. A reconstruction may have been missed.", "The values leave out spin–orbit coupling.", "The remaining notes are on the crystal's structure and ground state.", "Without spin–orbit coupling, a narrow gap in r²SCAN+rVV10 of a compound of Sb, Te, Hg or Tl can be too wide as well as too narrow."], "values": {"mean_surface_energy_J_per_m2": 0.22, "ionisation_energy_eV": [5.37, 5.35], "electron_affinity_eV": [4.22, 4.2], "ionisation_energy_hse06_eV": [5.55, 5.53], "electron_affinity_hse06_eV": [4.06, 4.05], "mean_tensile_surface_stress_averaged_over_directions_N_per_m": 0.2, "outer_atoms_move_out_from_slab_middle_A": [{"Se": 0.03}, {"Se": 0.05}]}, "structure": {"cell": {"a": 7.898, "b": 11.54, "c": 12.559, "alpha": 90.37, "beta": 108.2, "gamma": 90.02}, "sites": [["Sb", "2i", 0.0493, 0.0288, 0.3581], ["Sb", "2i", 0.1053, 0.171, 0.9699], ["Sb", "2i", 0.1381, 0.6721, 0.5292], ["Sb", "2i", 0.1985, 0.5413, 0.1464], ["Sb", "2i", 0.3139, 0.4683, 0.8601], ["Sb", "2i", 0.3562, 0.3255, 0.4668], ["Sb", "2i", 0.3852, 0.8298, 0.0282], ["Sb", "2i", 0.4452, 0.9642, 0.6465], ["Se", "2i", 0.0241, 0.306, 0.7915], ["Se", "2i", 0.0596, 0.4459, 0.3689], ["Se", "2i", 0.098, 0.6306, 0.9469], ["Se", "2i", 0.2277, 0.8086, 0.7103], ["Se", "2i", 0.2669, 0.1867, 0.2876], ["Se", "2i", 0.3109, 0.0521, 0.8715], ["Se", "2i", 0.3503, 0.8682, 0.4486], ["Se", "2i", 0.4382, 0.5566, 0.6272], ["Se", "2i", 0.4806, 0.6962, 0.2111], ["S", "2i", 0.1478, 0.1194, 0.5452], ["S", "2i", 0.1834, 0.9383, 0.1169], ["S", "2i", 0.3996, 0.382, 0.0477]], "relaxed_in": "r²SCAN+rVV10", "starting_structure": "an ordered model of a disordered alloy, made by putting other elements into a structure from the Materials Project or the Crystallography Open Database and relaxing it with the learned potential PET-OMat", "slab": {"atoms": 80, "thickness_A": 23.9, "surface_cell": {"a": 7.9, "b": 11.54, "gamma": 90.0}}}, "ground_state": {"method": "r²SCAN+rVV10", "program": "dft", "energy_above_hull_meV_per_atom": 3, "magnetic_order": "none"}, "run_times": {"this_property": ["The learned potential PET-OMat, first guess at the structure, which DFT may not use (40 atoms): 11 s on 4 vCPUs (Intel Xeon).", "The learned potential PET-OMat, screening and relaxations of candidate slabs, 4 runs: from 2.2 min (at most 128 atoms, 1 face) to 12 min (at most 128 atoms, 15 faces) on 16 vCPUs (AMD EPYC), summing to 22 min.", "r²SCAN+rVV10 single point, 10 runs: from 22 s (40 atoms, 4 k-points, cell with vacuum) to 3.0 min (120 atoms, 8 k-points, cell with vacuum) on 16 vCPUs, summing to 16 min.", "r²SCAN+rVV10 single point, 3 runs (40 atoms): from 41 s (18 k-points) to 86 s (6 k-points, cell with vacuum) on 4 vCPUs, summing to 3.3 min.", "r²SCAN+rVV10 relaxation in a fixed cell, 2 runs (cell with vacuum): 5 s (40 atoms, 6 k-points, 6 steps) and 6 s (80 atoms, 3 k-points, 8 steps) on one H100 GPU.", "r²SCAN+rVV10 relaxation in a fixed cell, 4 runs (cell with vacuum): from 2.1 min (80 atoms, 3 k-points, 8 steps) to 3.5 min (120 atoms, 3 k-points, 9 steps) on 16 vCPUs (AMD EPYC), summing to 11 min.", "r²SCAN+rVV10 single point with band energies, 5 runs: from 14 s (40 atoms, 6 k-points, bands at 1 k-point) to 6.7 min (120 atoms, 8 k-points, bands at 11 k-points, cell with vacuum) on 16 vCPUs (AMD EPYC), summing to 18 min.", "HSE06 single point with band energies (40 atoms, 6 k-points, bands at 4 k-points): 57 s on 32 vCPUs (AMD EPYC).", "HSE06 single point (40 atoms, 4 k-points, cell with vacuum): 30 min on 16 vCPUs (AMD EPYC).", "HSE06 single point, 2 runs (80 atoms, cell with vacuum): 93 min (2 k-points) and 7.4 h (3 k-points) on 32 vCPUs (Intel Xeon).", "Together these used 314 vCPU-hours and 11 s of an H100.", "These runs were for 3 cuts of its faces together."]}}